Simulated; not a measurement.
{"formula": "HfZrIrCu", "space_group": "F-43m", "property": "optical response and colour of a metal", "method": {"name": "r²SCAN", "program": "dft", "known_error": "In our tests on 21 metals, its reflectance near 633 nm missed the measured one by 4 percentage points in the median, but by 19 to 28 in copper, TiN and AuAl₂, and in an earlier test by 38 in VN."}, "notes": ["The spectrum is that of independent particles, without local fields or spin–orbit coupling. The free electrons' damping isn't calculated, but taken as 0.1 eV. The transitions between bands are smeared by 0.1 eV, and their lifetimes, which would smooth peaks and dips, are left out.", "A reflectance is a flat surface's at normal incidence, and the colour is that of its mirror reflection in daylight. They and ε are means over polarisations. The film is free-standing and has that mean ε, and the sunlight is AM1.5G. The sphere is far smaller than the wavelength, and a value for a range is a mean over photon energy. The dip is the lowest clear local minimum from 390 to 750 nm, and its place is only rough.", "r²SCAN puts the filled d bands of Cu too high, so any transitions from them begin too low, in a true metal by some tenths of an eV.", "The lowest plasmon is taken as the first energy at which ε₁ rises through zero with an ε₂ under 2, or under 5 if that zero is sharp. The strongest peak of energy loss can lie far higher. Over 8 eV ε₁ often grazes zero, so the plasmon can be many eV wide, and another zero could have counted. Its energy hasn't been tested against measurement."], "structure": {"cell": {"a": 6.527}, "sites": [["Hf", "4a", 0, 0, 0], ["Zr", "4b", 0.5, 0.5, 0.5], ["Ir", "4c", 0.25, 0.25, 0.25], ["Cu", "4d", 0.75, 0.75, 0.75]], "relaxed_in": "r²SCAN", "starting_structure": "a calculated one from the Alexandria database"}, "values": {"unscreened_plasma_energy_of_free_electrons_eV": 4.37, "lowest_plasmon_eV": 14.67, "interband_onset_eV": null, "reflectance_percent": {"450 nm": 28, "550 nm": 43, "633 nm": 57, "650 nm": 59}, "permittivity_at_633_nm": {"ε1": -5.5, "ε2": 11}, "dip_in_reflectance": {"wavelength_nm": 440, "reflectance_percent": 26}, "interband_ε2": {"0.5 eV": 80, "0.75 eV": 45, "1 eV": 37, "1.25 eV": 26, "1.5 eV": 22, "2 eV": 10, "3 eV": 6.8, "5 eV": 13}, "plasmonic_quality_−ε1/ε2_at_633_nm": 0.5, "colour_CIELAB": {"L*": 72, "a*": 5, "b*": 18, "C*": 18}, "sunlight_absorbed_by_an_opaque_piece_percent": 43, "daylight_through_a_10_nm_film_percent": 42, "absorption_of_a_small_sphere_in_water_um2_per_um3": {"400 to 700 nm": 20, "700 to 1350 nm": 5.6}, "mean_interband_ε2_from_800_to_2500_nm": 39}, "ground_state": {"method": "r²SCAN", "program": "dft", "energy_above_hull_meV_per_atom": 76, "magnetic_order": "none"}, "notes_on_the_results": {"notes": ["The mean ε₁ first rises through zero at 2.34 eV, but with an ε₂ of 8.8 that is too damped to count as a plasmon. The lowest zero that is sharp, or has little loss, is the plasmon at 14.67 eV.", "Up to 8 eV, the mean ε₂ of the transitions between bands has a local peak of 18 at 4.1 eV. It is already over 1 at 0.3 eV, the lowest energy that is looked at, so no onset is given. A clear window, in which it stays under 1 just above the plasmon, is looked for only where the plasmon lies under 5 eV.", "Between 0.5 and 5 eV, a small sphere of it in water absorbs with its most prominent peak at 2.64 eV, where its cross-section for each volume is 26 μm² per μm³ and ε is 1.6 + 7.3i. By 5 eV that cross-section has risen further, to 39. The sphere's plasmon needs ε₁ near −3.5 and a small ε₂."]}, "run_times": {"this_property": ["r²SCAN single point with independent-particle optics (4 atoms, 1,024 k-points, 75 bands, k·p interpolation between the k-points): 21 s on 4 vCPUs (AMD EPYC)."]}}